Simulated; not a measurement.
{"formula": "NiGa2O4", "space_group": "Imma", "property": "magnetic ordering temperature, exchange couplings and magnons", "method": {"name": "r²SCAN+U (U = 2.4 eV on Ni) fit to collinear orders' energies, with a classical Monte Carlo", "program": "The DFT code and UppASD 6.0.2", "known_error": "On oxides and fluorides with a U it was mostly too low, and came within a quarter of the measured ordering temperature for 7 of 9 in our first test but only 1 of 11 in a second, where it gave 0.1 to 2 times the measured one, and it was far too high for a ferromagnetic iodide."}, "notes": ["These values belong to the calculated collinear order, which may well not be the real one, and another order would have others.", "The couplings are from the energies of collinear orders, with the relaxed crystal held. 15 runs were made, in cells of up to 56 atoms. The k-meshes have 16 to 36 points.", "The model leaves out anisotropy, which can hold a collinear order against a small gain.", "The Curie–Weiss temperature is much rougher than an ordering temperature, and can have the wrong sign where couplings compete.", "A coupling's neighbours are the number of such pairs that an atom of its first site has, on average.", "With the same couplings, quantum spins S would have mean-field and Curie–Weiss temperatures (S + 1)/S times as large as these classical ones.", "With a U the couplings and magnons may still be too strong. Classical spins order too low, which can hide that in the temperature.", "The remaining notes are on the crystal's structure and ground state.", "In our tests on oxides of divalent Mn or Ni, the gap in r²SCAN with a U was mostly too narrow, by up to 1.8 eV.", "r²SCAN+U can choose the wrong magnetic order, or give one to a crystal that really has none.", "With a U, an order of the d orbitals can distort a crystal far more than it really does."], "caution": "Some of these results are doubtful; see the notes after them.", "structure": {"cell": {"a": 5.865, "b": 6.04, "c": 8.178}, "sites": [["Ni", "4e", 0, 0.25, 0.6334], ["Ga", "4a", 0, 0, 0], ["Ga", "4c", 0.25, 0.25, 0.25], ["O", "8h", 0, 0.0306, 0.2413], ["O", "8i", 0.2259, 0.25, 0.0069]], "relaxed_in": "r²SCAN+U (U = 2.4 eV on Ni)", "starting_structure": "a calculated one from the Materials Project"}, "values": {"neel_temperature_K": null, "mean_field_temperature_K": null, "curie_weiss_temperature_K": -33, "model_keeps_the_order": false, "magnon_bandwidth_meV": null, "mean_spins_with_what_they_induce_μB": {"Ni": 2.0}, "chief_couplings": [{"pair": "Ni–Ni", "distance_Å": 3.5, "neighbours": 2, "spins": "opposed", "J_meV": -2.24}, {"pair": "Ni–Ni", "distance_Å": 5.87, "neighbours": 2, "spins": "parallel", "J_meV": -0.97}, {"pair": "Ni–Ni", "distance_Å": 5.87, "neighbours": 8, "spins": "opposed", "J_meV": -0.23}, {"pair": "Ni–Ni", "distance_Å": 6.04, "neighbours": 2, "spins": "parallel", "J_meV": -0.11}, {"pair": "Ni–Ni", "distance_Å": 6.71, "neighbours": 2, "spins": "parallel", "J_meV": -0.03}]}, "ground_state": {"method": "r²SCAN+U", "program": "dft", "energy_above_hull_meV_per_atom": 97, "magnetic_order": "antiferromagnetic"}, "notes_on_the_results": {"notes": ["They are fitted to E = −Σ J e·e over pairs of unit vectors, so a positive J favours parallel spins. There are 7 couplings, out to 6.9 Å, which take in those of longer bonds. Of the couplings, 2 are too small to tell from none, and taken as none. The fit misses the energies by 0.02 meV per spin, where those energies span 6.3 meV per spin.", "All of one atom's couplings add up to: Ni +4.10 meV. In such a sum each counts as positive where it favours this order. In the model, parallel spins lie 6.3 meV per spin above this order, with the structure held.", "Cooled in UppASD, the model ends in a spiral or canted state, 0.07 meV per spin below this order. That gain is 3.2% of the cooled state's energy. In that state the Ni–Ni pairs at 3.50 Å that are opposed in this order have a mean cosine of −0.81, and the Ni–Ni pairs at 5.87 Å that are parallel in this order have a mean cosine of +0.31.", "In a classical Monte Carlo (UppASD) the cooled state orders at 5.9 K, against 16 K in mean field. Since that state isn't the collinear order that was calculated, neither of its temperatures is given as a value.", "The remaining notes are on the crystal's structure and ground state.", "The crystal's relaxation began in space group I4_1/amd with 14 atoms in the primitive cell, and didn't keep that symmetry.", "The crystal lies 97 meV per atom above another structure of this formula, one from OQMD in space group P4_122."]}, "run_times": {"this_property": ["r²SCAN+U single point, 4 runs (28 atoms, 36 k-points, spin-polarised): 19 to 37 s each on 4 vCPUs (AMD EPYC), summing to 1.7 min.", "r²SCAN+U single point, 11 runs (56 atoms, spin-polarised): from 18 s to 34 s (both of those: 16 k-points) on 16 vCPUs (AMD EPYC), summing to 4.1 min.", "UppASD, classical Heisenberg Monte Carlo temperature scan with the model's ground state (4 spins and 32 couplings per cell, supercells of some thousands of spins): 27 s on 16 vCPUs (AMD EPYC).", "Together these used 80 vCPU-minutes."]}}